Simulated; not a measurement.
{"formula": "K3(SeO4)F", "space_group": "I4/mcm", "property": "effective masses", "method": {"name": "r²SCAN without spin–orbit coupling or phonons, as the bare bands' conductivity masses, averaged over each edge's carriers at 300 K", "program": "The DFT code and BoltzTraP2 26.3.1", "known_error": "We have no test on bands as narrow as its holes', whose masses depend strongly on the functional, and whose real carriers often hop as small polarons, while in our tests the electrons' masses of 12 semiconductors were 8% off HSE06's."}, "notes": ["A carrier's mass is the harmonic mean over directions.", "The distance to the next band is the least at one k-point, among the states within 0.1 eV of the edge.", "Coordinates of k are in the reciprocal axes of the conventional cell.", "The remaining notes are on the crystal's structure and ground state.", "The gap in r²SCAN is typically 20 to 30% too narrow, by our tests."], "structure": {"cell": {"a": 7.282, "c": 11.429}, "sites": [["K", "4a", 0, 0, 0.25], ["K", "8h", 0.1875, 0.6875, 0], ["Se", "4b", 0, 0.5, 0.25], ["O", "16l", 0.1286, 0.6286, 0.3356], ["F", "4c", 0, 0, 0]], "relaxed_in": "r²SCAN", "starting_structure": "a calculated one from the Materials Project"}, "values": {"electron_mass_mₑ": 0.67, "electron_masses_by_direction_mₑ": {"in the ab plane": 0.7, "along c": 0.63}, "electron_density_of_states_mass_mₑ": 0.66, "effective_density_of_conduction_states_at_300_K_per_cm3": 1.3e+19, "conduction_bottom_at": "Γ", "distance_to_the_next_conduction_band_eV": 1.12, "hole_mass_mₑ": 3.9, "hole_masses_by_direction_mₑ": {"in the ab plane": 3.1, "along c": 7.3}, "hole_density_of_states_mass_mₑ": 9.5, "effective_density_of_valence_states_at_300_K_per_cm3": 7.4e+20, "valence_top_at": "zone-boundary point k = (0.5, 0.5, 0)", "distance_to_the_next_valence_band_eV": 0.0}, "ground_state": {"method": "r²SCAN", "program": "dft", "energy_above_hull_meV_per_atom": 0, "magnetic_order": "none"}, "run_times": {"this_property": ["r²SCAN single point with band energies (18 atoms, 32 k-points, bands at 27 k-points): 16 s on 4 vCPUs (AMD EPYC).", "r²SCAN single point with band energies, 4 runs (18 atoms, 32 k-points): from 13 s to 22 s (both of those: bands at 320 k-points) on 16 vCPUs (AMD EPYC), summing to 71 s.", "BoltzTraP2, band interpolation and Boltzmann transport (18 atoms, 10 bands, 405 irreducible k-points): 6 s on 4 vCPUs (AMD EPYC).", "Together these used 20 vCPU-minutes."]}}